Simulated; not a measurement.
{"formula": "MgBeS2", "space_group": "I-42d", "property": "point defect", "of": {"defect": "N on S's site"}, "method": {"name": "HSE06 supercell at one k-point, with the atoms held where r²SCAN left them after a search in PBEsol, and corrected for its size", "program": "VASP 6.6.1, with our DFT code for the band gap and the permittivities, and pydefect 0.10.1 for the correction", "known_error": "Only two deep acceptors' levels were checked, which were 0.06 and 0.13 eV deeper than measured; it binds localised holes less deeply than our study in r²SCAN, by up to 2 eV in the widest gaps."}, "notes": ["Charges from +3 to −1 were calculated, in a supercell of 48 atoms whose images lie 9.9 Å apart. There, at one mean-value k-point, away from Γ, VASP relaxed 16 defect structures with PBEsol, and then, with r²SCAN, the best at each charge that the defect held. A relaxation stops, often at its first step in the second functional, once it is predicted to gain under 4 meV more in the first or 8 meV in the second, and that gain is counted. One that runs out of steps may have up to 50 meV left. The size correction (after Kumagai and Oba) uses a static permittivity of 7.1 to 7.4 by axis.", "Only the nearest neighbours are listed, so longer bonds may be left out.", "The remaining notes are on the crystal's structure and ground state.", "The gap in r²SCAN is typically 20 to 30% too narrow, by our tests."], "caution": "Some of these results are doubtful; see the notes after them.", "values": {"host_band_gap_eV": 4.18, "stable_charges": [2, 1, -1], "transition_levels": [{"charges": "+2/+1", "above_valence_band_eV": 0.09, "below_conduction_band_eV": 4.09}, {"charges": "+1/-1", "above_valence_band_eV": 1.01, "below_conduction_band_eV": 3.17}]}, "structure": {"cell": {"a": 5.361, "c": 10.105}, "sites": [["Mg", "4a", 0, 0, 0], ["Be", "4b", 0, 0, 0.5], ["S", "8d", 0.2986, 0.25, 0.125]], "relaxed_in": "r²SCAN", "starting_structure": "a calculated one from the Alexandria database"}, "ground_state": {"method": "r²SCAN", "program": "our DFT code", "energy_above_hull_meV_per_atom": 63, "magnetic_order": "none"}, "notes_on_the_results": {"notes": ["VASP then ran HSE06 on five of the defect's structures and on the perfect cell, with the atoms held. Those are the states that were stable in r²SCAN or might become so, and the hybrid hasn't tested any other charge. The valence-band top is the perfect cell's highest level, moved by r²SCAN's step from its k-point to the true top, and the gap of 4.2 eV is HSE06's by our DFT code.", "As the Fermi level rises through the gap, the defect's charge goes from +2 to +1, then −1. (+2/+1) lies 0.09 eV above the valence-band top and 4.09 eV below the conduction-band bottom. (+1/−1) lies 1.01 eV above the valence-band top and 3.17 eV below the conduction-band bottom. It takes more than one electron at once (negative U), and there the charge 0 lies 0.21 eV higher.", "Counting from the valence-band top, the study from r²SCAN's energies, in the same gap, has (+2/+1) at 0.07 eV; (+1/0) unsettled at 0.68 eV; (0/−1) at 1.17 eV. That study's energy at a charge of 0 isn't plain r²SCAN's, whose self-interaction tends to spread a carrier. The trapped hole's energy is taken from its orbital, as calculated in the same structure without that carrier.", "At a charge of −1, it has 2 Be at 1.65 Å and 2 Mg at 2.06 Å, where S had 2 Be at 2.13 Å and 2 Mg at 2.44 Å. At a charge of +1, it has 1 Be at 1.65 Å, 1 S at 1.81 Å and 2 Mg at 2.15 to 2.20 Å, where S had 2 Be at 2.13 Å and 2 Mg at 2.44 Å (of which 1 Be is now 4.05 Å away), and lies 1.3 Å off the site. At a charge of +2, with one unpaired electron and 73% of the atoms' spin on one N, it has 1 Be at 1.62 Å, 1 S at 1.68 Å and 1 Mg at 2.22 Å, where S had 2 Be at 2.13 Å and 2 Mg at 2.44 Å (of which 1 Mg is now 4.57 Å away and 1 Be is now 3.73 Å away), and lies 1.6 Å off the site, and one Mg atom has moved 0.8 Å away from the defect's site.", "With self-interaction taken out, the study in r²SCAN traps a hole 1.17 eV from the valence-band top, at a charge of 0. Methods can differ by half an eV or more on such a carrier, even on one structure.", "That near the valence-band top, and at so high a charge, (+2/+1) may not lie in the gap at all, given the error of the correction for the cell's size.", "HSE06 often makes so wide a gap too narrow, by a few tenths of an eV or, in the widest, by over 2 eV, so levels may lie further from one edge or both than is given, and one just inside the true gap may be missed."]}, "run_times": {"this_property": ["Our DFT code, r²SCAN single point (8 atoms, 75 k-points): 3 s on 4 vCPUs (Intel Xeon 6975P-C).", "Our DFT code, HSE06 single point (8 atoms, 32 k-points): 5 s on 16 vCPUs (AMD EPYC).", "Our DFT code, r²SCAN single point with band energies (8 atoms, 147 k-points, bands at 4 k-points): 3 s on 4 vCPUs (Intel Xeon 6975P-C).", "Our DFT code, r²SCAN DFPT Γ-point phonons, permittivity and Born charges with their ground state (8 atoms, 75 k-points, further k-points of its own for the field's response): 24 s on 4 vCPUs (AMD EPYC).", "pydefect, finite-size charge corrections, 29 runs: 2 to 3 s each on 4 vCPUs (AMD EPYC), summing to 63 s.", "Its runs, timed or not, include those on the perfect crystal, and the semilocal search for the defect's structures."]}}